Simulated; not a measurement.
{"formula": "CaSc2O4", "space_group": "Fd-3m", "property": "point defect", "of": {"defect": "N on O's site"}, "method": {"name": "HSE06 supercell at one k-point, with the atoms held where r²SCAN left them after a search in PBEsol, and corrected for its size", "program": "VASP 6.6.1, with our DFT code for the band gap and the permittivities, and pydefect 0.10.1 for the correction"}, "notes": ["Only the nearest neighbours are listed, so longer bonds may be left out.", "The remaining notes are on the crystal's structure and ground state.", "The gap in r²SCAN is typically 20 to 30% too narrow, by our tests."], "caution": "Some of these results are doubtful; see the notes after them.", "structure": {"origin_choice": 2, "cell": {"a": 9.068}, "sites": [["Ca", "8a", 0.125, 0.125, 0.125], ["Sc", "16d", 0.5, 0.5, 0.5], ["O", "32e", 0.2662, 0.2662, 0.2662]], "relaxed_in": "r²SCAN", "starting_structure": "a calculated one from the Open Quantum Materials Database"}, "values": {"host_band_gap_eV": 5.57, "stable_charges": [3, 2, 0, -1], "transition_levels": [{"charges": "+3/+2", "above_valence_band_eV": 0.2, "below_conduction_band_eV": 5.37}, {"charges": "+2/0", "above_valence_band_eV": 1.48, "below_conduction_band_eV": 4.09}, {"charges": "0/-1", "above_valence_band_eV": 2.24, "below_conduction_band_eV": 3.33}]}, "ground_state": {"method": "r²SCAN", "program": "our DFT code", "energy_above_hull_meV_per_atom": 25, "magnetic_order": "none"}, "notes_on_the_results": {"notes": ["Charges from +3 to −1 were calculated, in a supercell of 84 atoms whose images lie 11.1 Å apart. There, at one mean-value k-point, away from Γ, VASP relaxed 20 defect structures with PBEsol, and then, with r²SCAN, the best at each charge that the defect held. A relaxation stops, often at its first step in the second functional, once it is predicted to gain under 4 meV more in the first or 8 meV in the second, and that gain is counted. One that runs out of steps may have up to 50 meV left. The size correction (after Kumagai and Oba) uses a static permittivity of 16.3.", "VASP then ran HSE06 on five of the defect's structures and on the perfect cell, with the atoms held. Those are the states that were stable in r²SCAN or might become so, and the hybrid hasn't tested any other charge. The valence-band top is the perfect cell's highest level, moved by r²SCAN's step from its k-point to the true top, and the gap of 5.6 eV is HSE06's by our DFT code.", "As the Fermi level rises through the gap, the defect's charge goes from +3 to +2, then 0, then −1. (+3/+2) lies 0.20 eV above the valence-band top and 5.37 eV below the conduction-band bottom. (+2/0) lies 1.48 eV above the valence-band top and 4.09 eV below the conduction-band bottom. It takes more than one electron at once (negative U), and there the charge +1 lies 0.14 eV higher. (0/−1) lies 2.24 eV above the valence-band top and 3.33 eV below the conduction-band bottom.", "Counting from the valence-band top, the study from r²SCAN's energies, in the same gap, has (+3/+2) at 0.30 eV; (+2/0) at 1.37 eV; (0/−1) at 2.19 eV.", "At a charge of −1, it has 3 Sc at 2.07 Å and 1 Ca at 2.24 Å, where O had 3 Sc at 2.13 Å and 1 Ca at 2.22 Å. At a charge of 0, with one unpaired electron and 78% of the atoms' spin on one N, it has 3 Sc at 2.19 Å and 1 Ca at 2.25 Å, where O had 3 Sc at 2.13 Å and 1 Ca at 2.22 Å. At a charge of +2, with one unpaired electron and 67% of the atoms' spin on one N, it has 1 O at 1.40 Å and 2 Sc at 2.15 Å, where O had 3 Sc at 2.13 Å and 1 Ca at 2.22 Å (of which 1 Ca is now 2.54 Å away and 1 Sc is now 2.74 Å away), and lies 0.8 Å off the site, and one O atom has moved 0.8 Å towards the defect's site. At a charge of +3, it has 1 O at 1.30 Å and 2 Sc at 2.12 Å, where O had 3 Sc at 2.13 Å and 1 Ca at 2.22 Å (of which 1 Ca is now 3.03 Å away and 1 Sc is now 3.00 Å away), and lies 1.2 Å off the site.", "At a charge of +3, HSE06 leaves a force of 1.3 eV/Å, net of any in the perfect cell, on an atom, so that state might gain up to some tenths of an eV by relaxing.", "That near the valence-band top, and at so high a charge, (+3/+2) may not lie in the gap at all, given the error of the correction for the cell's size.", "In the study in r²SCAN, the last hole at a charge of +3 is bound hardly more deeply, if at all, than one that traps itself in the perfect crystal, which gains 0.47 eV with its self-interaction avoided. So it may belong or pass to the host, and that charge may not be stable. HSE06 often makes so wide a gap too narrow, by a few tenths of an eV or, in the widest, by over 2 eV, so levels may lie further from one edge or both than is given, and one just inside the true gap may be missed.", "The remaining notes are on the crystal's structure and ground state.", "The crystal lies 25 meV per atom above another structure of this formula, a measured one (COD 1528585) in space group Pnma."], "on_the_method": {"known_error": "Only two deep acceptors' levels were checked, which were 0.06 and 0.13 eV deeper than measured."}}, "run_times": {"this_property": ["Our DFT code, r²SCAN single point (14 atoms, 4×4×4 k-mesh): 6 s on 4 vCPUs (Intel Xeon).", "Our DFT code, HSE06 single point with band energies (14 atoms, 3×3×3 k-mesh, bands at 1 k-point): 11 s on 16 vCPUs (Intel Xeon).", "Our DFT code, r²SCAN single point with band energies (14 atoms, 5×5×5 k-mesh, bands at 4 k-points): 6 s on 4 vCPUs (Intel Xeon).", "Our DFT code, r²SCAN DFPT Γ-point phonons, permittivity and Born charges with their ground state (14 atoms, 4×4×4 k-mesh, further k-points of its own for the field's response): 21 s on 16 vCPUs (AMD EPYC).", "pydefect, finite-size charge corrections, 26 runs: 1 to 2 s each on 4 vCPUs, summing to 46 s.", "Its runs, timed or not, include those on the perfect crystal, and the semilocal search for the defect's structures."]}}